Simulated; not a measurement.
{"property": "capture of carriers at a defect's level", "host": "α-Al₂O₃", "formula": "Al2O3", "space_group": "R-3c", "defect": "Hf on a site of Al next to an interstitial H", "symbol": "Hf_Al–H_i", "level": "(+2/+1)", "method": "Every value is calculated by DFT, and not measured, in our plane-wave PAW DFT code. Each is under its method's name: the screened hybrid HSE06; DD-r²SCAN, which is r²SCAN with a share of 1/ε∞ = 0.322 of unscreened exact exchange; the middle-range hybrid HISS; or plain r²SCAN, whose gap is too narrow. The cell has 190 sites, on r²SCAN's lattice, with one mean-value k-point and smooth cutoffs centred on 510 eV (HSE06 and HISS) and 540 eV (DD-r²SCAN and r²SCAN). Each charge's start came from a search of many sites, shapes and spins in r²SCAN and HSE06, on an earlier build. HSE06 relaxed those starts. To find two states that a downhill path joins, one charge's structure is then given the other charge and relaxed. Each method relaxed both states at those spins, and followed each along the line through the minima, with closed shells kept unpolarised. Lower electronic states were searched for at both minima's structures, and not at the other points. The points take a looser SCF tolerance than the default, which moved a test's energy by under 0.2 meV. Where the carrier leaves its orbital on the defect, the difference of the two curves is extended as a straight line. Levels have Kumagai and Oba's correction (Phys. Rev. B 89, 195205), and count from that method's own band edges. The ions beyond the cell are added, as a second vibration that a point charge displaces, to the relaxation energies, Huang–Rhys factors, light, barriers and cross-sections. Cross-sections follow Alkauskas, Yan and Van de Walle (Phys. Rev. B 90, 075202), on each method's anharmonic curves. All take HSE06's electron–phonon coupling with the bands within 26 meV of the edge, uncorrected for the cell's charge, and a point charge's Sommerfeld factor at HSE06's harmonic mean mass. That analysis is by our own code. There is no spin–orbit coupling, dispersion term, vibrational entropy or narrowing of the gap by vibrations.", "lab_check": {"result": "This kind missed most of the marks that were set before it was compared with measurements. Only its levels passed. The figures are HSE06's, mostly for Si, Ge and GaN, and no gate oxide or silicon nitride was checked.", "levels": "Passed in HSE06 and DD-r²SCAN, and missed in the other two. 55 of 57 were found, and missed by 0.13 eV on average (10% of the gap), and by up to 0.67. DD-r²SCAN's missed by 0.13, HISS's by 0.18 and r²SCAN's by 0.28. Differences within a host missed by 0.14 eV, which is 90% of their mean size, though those over 0.2 eV had the right sign in 93% of pairs. The only three in oxides (Ga₂O₃ and ZnO) were all about 0.4 eV too shallow (34 to 71% of their depth). HSE06's gaps of GaN and AlN are 8% too narrow, and the other hybrids' 5 to 16% too wide. Oxides' gaps may be further off.", "relaxation_energies": "Missed. 20 were too large by 0.17 eV on average (53% of the measured mean), as an offset and not a factor, and the other hybrids' were larger still. In GaN about 0.07 eV of that comes from how the measured ones are defined. Changes within a host were good to 28%, and those over 0.1 eV had the right sign in 96% of pairs. Ten phonon energies were 37% too low, largely as they leave out the ions beyond the cell.", "light": "Missed. All 16 energies were too low, by 0.45 eV on average (17%; DD-r²SCAN's missed by 12% and HISS's by 11%) and by up to 1.3 in ZnO, though changes over 0.2 eV within a host all had the right sign. Ten widths in GaN were within 11% on average, but their order was unreliable.", "cross_sections": "Missed badly. 30 of 44 got a value. The 16 that release under three times their relaxation energy were off by a median factor of 10, and by up to 10⁵. The other 14 were off by a median factor of about 6,000, and by up to 10¹⁰ or more, nearly all too low, as were all 7 at attractive centres.", "barriers": "Missed. The cross-sections' own had a value for only 11, which missed by 0.02 eV on average, or as much as their size. Of the 16 classical barriers on the curves, 8 were under 0.1 eV, and the rest were 0.12 to 2.3 eV. So a high barrier or a small cross-section here doesn't show that the real capture is slow."}, "known_error": "A random sample, of 69 levels of 25 defects, was repeated in HSE06 in a cell about twice as large, at one k-point. In gaps over 2 eV the levels moved by 0.3% of the gap on average, the relaxation energies by 1.5% of their mean and the barriers by 5% of theirs. In narrower gaps those were 1.3%, 7% and 27%, the last mostly in a few cases. Cross-sections typically moved under twofold, but at worst by over 10⁵ (in Ge). By the later, fuller set of those repeats, about one in nine distances between the minima, and one in seven Huang–Rhys factors, moved by 10% or more. Searching 26 crossings in all coordinates changed their barriers by about 20% of their mean, and lowered 5 by over 0.1 eV. In a small cell, VASP's HSE06 repeated 172 sums of the two relaxation energies to 0.3% of their mean in the wider gaps, and to 0.5% in the narrower. In one more it ended in another electronic state, and was 55% higher. A barrier that rests on an extended curve is rough. Searching 61 defects again, with three times the random moves, found a lower state at 7 of their 183 stable charges (4%).", "definitions": "Q is the mass-weighted distance along the straight line from the higher charge's minimum (x = 0) to the lower's (x = 1). A charge's relaxation energy is its energy at the other's structure above its own minimum. Its phonon energy is from the cell's curvature along Q about that minimum, and its Huang–Rhys factor counts the phonons in its relaxation. A barrier on the curves is the least classical energy at which the two states meet, with the carrier at its band's edge. Tunnelling or a crossing off the line can make a real activation energy far lower, and a repulsive centre's field adds to it. Marcus's is (released − λ)²/4λ, for the mean relaxation energy λ, where the two are within twofold. A capture is inverted if it releases more than the final charge's relaxation energy. Light's energies are vertical ones, between the level and that band's edge. They're given where they lie in the gap and both charges keep the carrier on the defect, and don't show that it glows. A width is at half height, for a Gaussian. It takes one vibration along the line for all those in the cell, and so is narrower than they would give wherever soft and stiff ones both take part. A cross-section is for direct capture by many phonons alone, into one final structure, and is the coefficient over √(3kT/m), with the density-of-states mass. It leaves out capture through excited or hydrogen-like states, other vibrations, Auger capture and light, so a real one can be far larger. The carrier is taken to be in its band, though many oxides trap holes by themselves. A host's atom between the sites, with an empty site beside it, has sometimes just swung aside by about 1 Å, with its bonds whole. A small v is a vacancy.", "notes_with_values_in_HSE06_unless_they_name_another_method": ["Some of these results are doubtful; see the notes after them."], "band_gap_eV": {"HSE06": 8.11, "DD-r²SCAN": 10.15, "HISS": 9.45, "r²SCAN": 7.15}, "level_above_valence_band_eV": {"HSE06": 6.66, "DD-r²SCAN": 7.67, "HISS": 7.3, "r²SCAN": 5.89}, "distance_between_the_minima_u½Å": {"HSE06": 1.22, "DD-r²SCAN": 1.23, "HISS": 1.21, "r²SCAN": 1.27}, "longest_move_of_an_atom_Å": {"HSE06": 0.1, "DD-r²SCAN": 0.1, "HISS": 0.1, "r²SCAN": 0.11}, "part_of_each_relaxation_energy_from_ions_beyond_the_cell_eV": 0.39, "states": [{"charge": 2, "net_spin_μB": 0, "structure_in_HSE06": "One Al lies between the sites, with 6 O at 1.79 to 2.03 Å. One H lies between the sites, with 1 O at 0.98 Å. One Hf lies on a 6-fold site of Al, with 6 O at 1.90 to 2.23 Å. A 6-fold site of Al is empty, 1.60 Å from the Al, 1.40 Å from the H and 2.63 Å from the Hf.", "relaxation_energy_eV": {"HSE06": 1.13, "DD-r²SCAN": 1.19, "HISS": 1.19, "r²SCAN": 1.12}, "phonon_energy_meV": {"HSE06": 66, "DD-r²SCAN": 68, "HISS": 68, "r²SCAN": 62}, "Huang_Rhys_factor": {"HSE06": 15.0, "DD-r²SCAN": 15.0, "HISS": 15.0, "r²SCAN": 15.0}}, {"charge": 1, "net_spin_μB": 1, "structure_in_HSE06": "One Al lies between the sites, with 6 O at 1.77 to 2.05 Å. One H lies between the sites, with 1 O at 0.98 Å. One Hf lies on a 6-fold site of Al, with 6 O at 1.92 to 2.28 Å. A 6-fold site of Al is empty, 1.59 Å from the Al, 1.40 Å from the H and 2.62 Å from the Hf.", "relaxation_is_a_rough_one_from_an_extended_curve_in": "r²SCAN", "relaxation_energy_eV": {"HSE06": 1.13, "DD-r²SCAN": 1.21, "HISS": 1.2, "r²SCAN": 1.09}, "phonon_energy_meV": {"HSE06": 64, "DD-r²SCAN": 66, "HISS": 67, "r²SCAN": 61}, "Huang_Rhys_factor": {"HSE06": 15.0, "DD-r²SCAN": 16.0, "HISS": 16.0, "r²SCAN": 15.0}}], "electron_capture": {"reaction": "Hf_Al–H_i(+2) + e⁻ → Hf_Al–H_i(+1)", "centre": "attractive", "energy_released_eV": {"HSE06": 1.45, "DD-r²SCAN": 2.47, "HISS": 2.15, "r²SCAN": 1.26}, "barrier_rests_on_an_extended_curve_in": "HSE06, DD-r²SCAN and r²SCAN", "barrier_on_the_curves_eV": {"HSE06": 0.02, "r²SCAN": 0.01}, "Marcus's_barrier_eV": {"HSE06": 0.02, "DD-r²SCAN": 0.34, "HISS": 0.19, "r²SCAN": 0.01}, "emitted_light_eV": {"HSE06": 0.32, "DD-r²SCAN": 1.27, "HISS": 0.95}, "its_width_at_0_K_eV": {"DD-r²SCAN": 0.74, "HISS": 0.74}, "absorbed_light_that_frees_the_carrier_eV": {"HSE06": 2.58, "DD-r²SCAN": 3.67, "HISS": 3.34, "r²SCAN": 2.38}, "direct_multiphonon_cross_section_at_300_K_cm²": {"HSE06": 4.7e-14, "DD-r²SCAN": 2.8e-16, "HISS": 2.7e-15, "r²SCAN": 7e-14}, "its_range_among_the_hybrids_in_decades": 2.2, "in_HSE06": {"coupling_eV_per_u½Å": 0.047, "coupling_taken_at": "Hf_Al–H_i(+1)", "Sommerfeld_factor_at_300_K": 20.0, "coefficient_at_300_K_cm³_per_s": 8.8e-07, "cross_section_cm²": {"150 K": 9.1e-14, "450 K": 3.2e-14}, "its_activation_energy_near_300_K_eV": -0.02}}, "hole_capture": {"reaction": "Hf_Al–H_i(+1) + h⁺ → Hf_Al–H_i(+2)", "centre": "repulsive", "energy_released_eV": {"HSE06": 6.66, "DD-r²SCAN": 7.67, "HISS": 7.3, "r²SCAN": 5.89}, "barrier_on_the_curves_eV": {"HSE06": "over 2.5", "DD-r²SCAN": "over 2.5", "HISS": "over 2.5", "r²SCAN": "over 2.5"}, "Marcus's_barrier_eV": {"HSE06": "over 2.5", "DD-r²SCAN": "over 2.5", "HISS": "over 2.5", "r²SCAN": "over 2.5"}, "emitted_light_eV": {"HSE06": 5.53, "DD-r²SCAN": 6.48, "HISS": 6.11, "r²SCAN": 4.77}, "its_width_at_0_K_eV": {"HSE06": 0.7, "DD-r²SCAN": 0.72, "HISS": 0.72, "r²SCAN": 0.69}, "absorbed_light_that_frees_the_carrier_eV": {"HSE06": 7.79, "DD-r²SCAN": 8.88, "HISS": 8.49}, "doubts_on_the_cross_section": "In HSE06 the capture releases over three times its relaxation energy, where one vibration gives far too little, and other routes usually take over.", "direct_multiphonon_cross_section_at_300_K_cm²": {"HSE06": "under 1e-24", "DD-r²SCAN": "under 1e-24", "HISS": "under 1e-24", "r²SCAN": "under 1e-24"}, "in_HSE06": {"coupling_eV_per_u½Å": 0.04, "coupling_taken_at": "Hf_Al–H_i(+2)", "Sommerfeld_factor_at_300_K": 0.0013}}, "agreement_between_methods": {"the_level_lies": {"in the gap's upper half": "HSE06, DD-r²SCAN, HISS and r²SCAN"}, "the_lower_barrier_on_the_curves_is": {"the electron's": "HSE06, DD-r²SCAN, HISS and r²SCAN"}, "the_electron's_capture_is": {"inverted": "HSE06, DD-r²SCAN, HISS and r²SCAN"}, "the_hole's_capture_is": {"inverted": "HSE06, DD-r²SCAN, HISS and r²SCAN"}, "range_of_λ_among_the_hybrids_as_percent_of_its_mean": 6}, "atoms_in_HSE06": {"orbital_that_takes_the_carrier": "By Löwdin's projections at x = 0.5 and one k-point, which can make like atoms differ, it has 82% on Hf1 (mostly d), and 1% on the half of the atoms that is furthest from the defect.", "bonds_and_near_distances_that_change_most_Å_from_+2_to_+1": ["O6–Hf1 1.985 → 2.094", "O10–Hf1 2.029 → 2.115", "Al3–O6 1.997 → 1.927", "O3–Hf1 2.076 → 2.142", "Al2–O10 1.994 → 1.934", "O10–Al4 1.952 → 1.892"], "columns": "atom | place at x = 0, in Å from the defect's middle | move to x = 1, in Å | moments at x = 0 and 1, in μB | Bader charges likewise", "nearest_atoms": ["Al1 | -0.02 -0.34 1.49 | -0.01 0.02 -0.01 | 0.00 0.01 | 2.58 2.58", "H1 | 0.09 -1.58 -0.68 | -0.01 0.00 -0.01 | 0.00 0.00 | 0.63 0.63", "Hf1 | -0.03 2.25 -0.71 | 0.05 -0.02 -0.01 | 0.00 0.68 | 2.75 2.21", "O1 | 0.69 -1.72 -1.45 | 0.00 -0.03 0.00 | 0.00 0.00 | -1.53 -1.53", "O2 | -0.90 -1.72 0.74 | -0.01 0.00 0.01 | 0.00 0.00 | -1.71 -1.71", "O3 | -0.81 1.15 0.87 | -0.04 -0.01 0.03 | 0.00 0.03 | -1.64 -1.68", "O4 | 1.64 -0.41 0.80 | 0.00 0.00 0.01 | 0.00 0.00 | -1.72 -1.72", "O5 | 0.85 0.81 -1.59 | 0.02 -0.07 -0.01 | 0.00 0.01 | -1.53 -1.56", "O6 | -1.84 2.54 -1.46 | -0.07 0.03 -0.01 | 0.00 0.05 | -1.60 -1.67", "O7 | 0.67 -1.67 2.81 | 0.00 0.00 0.00 | 0.00 0.00 | -1.74 -1.74", "O8 | -1.55 -0.28 2.81 | -0.02 -0.01 0.03 | 0.00 0.00 | -1.73 -1.73", "O9 | 0.78 0.96 2.83 | 0.00 -0.01 0.01 | 0.00 0.00 | -1.73 -1.74", "O10 | 0.93 3.87 -1.46 | 0.06 0.08 -0.01 | 0.00 0.04 | -1.61 -1.67", "O11 | -1.54 -0.29 -1.54 | -0.01 -0.02 -0.01 | 0.00 0.00 | -1.70 -1.70", "Al2 | 2.39 3.83 -0.10 | -0.03 -0.01 -0.01 | 0.00 0.02 | 2.59 2.59", "Al3 | -2.47 3.85 -0.09 | 0.02 -0.03 -0.02 | 0.00 0.01 | 2.59 2.59", "Al4 | 2.36 3.81 -2.78 | -0.01 0.02 0.01 | 0.00 0.01 | 2.59 2.59"]}, "curves_in_HSE06": {"columns": "x | Q in u½Å | the cell's energy in eV above its own minimum, of Hf_Al–H_i(+2) | of Hf_Al–H_i(+1). Brackets mark a point that the curve leaves out, as one charge's electrons are changing their state there or before it, and a dash one that wasn't obtained.", "points": ["-1.78 | -2.17 | 2.610 | –", "-1.32 | -1.61 | 1.409 | –", "-0.88 | -1.07 | 0.608 | –", "-0.43 | -0.53 | 0.145 | (1.355)", "0.00 | 0.00 | 0.000 | 0.737", "0.25 | 0.30 | 0.047 | 0.414", "0.50 | 0.61 | 0.188 | 0.183", "0.75 | 0.91 | 0.418 | 0.046", "1.00 | 1.22 | 0.737 | 0.000", "1.44 | 1.75 | 1.499 | 0.137", "1.92 | 2.34 | 2.620 | 0.595", "2.41 | 2.94 | 4.077 | 1.395", "2.94 | 3.58 | 5.942 | 2.594"]}, "host_crystal": {"primitive_cell_Å": ["-4.7596 0.0000 0.0000", "2.3798 -4.1219 0.0000", "-2.3798 1.3740 4.3321"], "supercell_matrix": [[-2, -3, -1], [0, 2, -1], [3, 0, -1]], "nearest_image_Å": 12.7, "means_over_directions_in_r²SCAN": {"optical_permittivity": 3.1, "static_permittivity": 10.1, "mean_longitudinal_optical_phonon_meV": 108}, "masses_of_one_band_and_valley_in_HSE06": {"electron": {"density_of_states": 0.38, "harmonic_mean": 0.38}, "hole": {"density_of_states": 2.1, "harmonic_mean": 0.9}}}, "notes_on_the_results": {"notes_with_values_in_HSE06_unless_they_name_another_method": ["This Hf_Al–H_i(+1) lies 1.25 eV above the lowest that was found at that charge, and so is metastable. The level between the two charges' lowest states is at 5.41 eV from the valence band's edge.", "Hf_Al–H_i(+1) is never the lowest charge (a negative U), by at least 1.12 eV: +2 and 0 are equal at 4.29 eV from the valence band's edge.", "In the search for starts this pair at +2 lay above its separated parts at every Fermi level, so there it isn't bound, and would last only while they can't move."]}, "run_times": ["HSE06 relaxation and search for lower electronic states in our DFT code, 4 runs (191 atoms): 24 to 30 s each on one H100.", "HSE06 in our DFT code: both charges' relaxations, the points of both curves, and the searches for lower electronic states (191 atoms): 159 s on one H100.", "HSE06 relaxation of the perfect supercell, and band edges in the primitive cell, in our DFT code (190 atoms): 22 s on one H200.", "HSE06 electron–phonon couplings with the band edges in our DFT code (191 atoms): 130 s on one H100.", "DD-r²SCAN in our DFT code: both charges' relaxations, the points of both curves, and the searches for lower electronic states (191 atoms): 241 s on one H100.", "DD-r²SCAN relaxation of the perfect supercell, and band edges in the primitive cell, in our DFT code (190 atoms): 14 s on one H200.", "HISS in our DFT code: both charges' relaxations, the points of both curves, and the searches for lower electronic states (191 atoms): 238 s on one H100.", "HISS relaxation of the perfect supercell, and band edges in the primitive cell, in our DFT code (190 atoms): 28 s on one H200.", "r²SCAN in our DFT code: both charges' relaxations, the points of both curves, and the searches for lower electronic states (191 atoms): 645 s on 32 vCPUs (AMD EPYC 9755).", "r²SCAN relaxation of the perfect supercell, and band edges in the primitive cell, in our DFT code (190 atoms): 12 s on 32 vCPUs (AMD EPYC)."]}